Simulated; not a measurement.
{"formula": "CsRbIrF6", "space_group": "P312", "property": "band gap", "method": {"name": "HSE06, without phonons or spin–orbit coupling", "program": "The DFT code (and the DFT code for the ground state's spin–orbit coupling)", "known_error": "In our one test on a magnet of a 4d or 5d metal HSE06's gap was about 2 eV wider than the measured one, and in 44 magnetic insulators of 3d metals it missed by 0.7 eV on average."}, "notes": ["HSE06's band edges were sought on its k-mesh, at points where the ground state's bands lie at or near their edges, and where its own levels pointed to a narrower gap. So a place that symmetry doesn't fix is usually taken from those bands, and is only rough.", "Spin–orbit coupling, which is left out, may change this gap.", "An atomic sphere holds only a third to three quarters of a 4d or 5d ion's spin.", "Coordinates of k are in the reciprocal axes of the conventional cell.", "The remaining notes are on the crystal's structure and ground state.", "The magnetic orders were compared without spin–orbit coupling, which is strong on Ir, and can change which is lowest.", "r²SCAN can choose the wrong magnetic order, or give one to a crystal that really has none."], "caution": "The crystal's structure or ground state is in some doubt; see the notes after the results.", "values": {"band_gap_eV": 2.18, "gap_type": "direct", "valence_top_at": "near k = (0, 0, 0.05)", "conduction_bottom_at": "near k = (0, 0, 0.05)", "least_direct_gap_eV": 2.18, "band_gap_with_spin_orbit_eV": null, "sizes_of_the_largest_moments_within_atomic_spheres_μB": {"Ir": 0.55}}, "structure": {"cell": {"a": 6.514, "c": 5.667}, "sites": [["Cs", "1a", 0, 0, 0], ["Rb", "1d", "1/3", "2/3", 0.5], ["Ir", "1f", "2/3", "1/3", 0.5], ["F", "6l", 0.4206, 0.089, 0.6974]], "relaxed_in": "r²SCAN", "starting_structure": "a calculated one from the Alexandria database"}, "ground_state": {"method": "r²SCAN", "program": "The DFT code, and the DFT code for spin–orbit coupling, in r²SCAN's locally collinear form", "energy_above_hull_meV_per_atom": 70, "band_gap_eV": 0.57, "band_gap_with_spin_orbit_eV": 0.82, "magnetic_order": "ferromagnetic", "kind_of_order_is_decided_in_this_method": false}, "notes_on_the_results": {"notes": ["Both edges belong to the minority spin.", "The valence bands are as high at M, to within 0.01 eV.", "HSE06 with spin–orbit coupling isn't set up here for magnets. The change that the coupling makes in r²SCAN would leave a gap of 2.42 eV, but what it does to this partly filled shell there needn't hold in HSE06.", "The remaining notes are on the crystal's structure and ground state.", "The magnetic order is undecided, since the lowest states are too close to rank with confidence.", "The gap depends on the order: in r²SCAN and on the same k-points, another state, with opposed spins and no net moment, has a gap that is 0.07 eV wider.", "Spin–orbit coupling takes the ground state's largest spin moment from 0.53 to 0.07 μB.", "The two runs' gaps are 0.84 eV with the coupling and 0.60 eV without it, and the gap that is given adds that change to the ground state's own.", "With spin–orbit coupling, Ir's spin density can point many ways within each atom, and r²SCAN has no unique form for that. The run with it takes the locally collinear form, which follows the spin's direction at each point. The gap and Ir's spin can depend strongly on that choice, and on the code. The projected form, which is the DFT code's default and takes only the spin along one axis, tends to give narrower gaps, and the multicollinear form wider ones. None is known to be the most accurate."]}, "run_times": {"this_property": ["HSE06 single point with band energies (9 atoms, 4×4×4 k-mesh, bands at 2 k-points, spin-polarised): 35 s on 16 vCPUs (Intel Xeon)."]}}